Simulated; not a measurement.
{"formula": "MgFeGa", "space_group": "P4/nmm", "property": "optical response and colour of a metal", "method": {"name": "r²SCAN", "program": "dft", "known_error": "In our tests on 21 metals, its reflectance near 633 nm missed the measured one by 4 percentage points in the median, but by 19 to 28 in copper, TiN and AuAl₂, and in an earlier test by 38 in VN."}, "notes": ["The spectrum is that of independent particles, without local fields or spin–orbit coupling. The free electrons' damping isn't calculated, but taken as 0.1 eV. The transitions between bands are smeared by 0.1 eV, and their lifetimes, which would smooth peaks and dips, are left out.", "A reflectance is a flat surface's at normal incidence, and the colour is that of its mirror reflection in daylight. They and ε are means over polarisations. The film is free-standing and has that mean ε, and the sunlight is AM1.5G. The sphere is far smaller than the wavelength, and a value for a range is a mean over photon energy. The dip is the lowest clear local minimum from 390 to 750 nm, and its place is only rough.", "These are the figures of the magnetic order that is given, and can change much with that order. The plasma energy and colour can be far off if the moments are false.", "The lowest plasmon is taken as the first energy at which ε₁ rises through zero with an ε₂ under 2, or under 5 if that zero is sharp. The strongest peak of energy loss can lie far higher. Over 8 eV ε₁ often grazes zero, so the plasmon can be many eV wide, and another zero could have counted. Its energy hasn't been tested against measurement.", "The remaining notes are on the crystal's structure and ground state.", "r²SCAN puts the magnetic metals Cr, Fe and Co too low in energy beside many of their compounds, so one that has been made can seem unstable, most of all where that element is among its competing phases.", "r²SCAN can give a metal moments that are too large, or that the real one lacks, and can choose the wrong order."], "values": {"unscreened_plasma_energy_of_free_electrons_eV": 5.52, "least_unscreened_plasma_energy_over_polarisations_eV": 5.1, "polarisation_of_plasmon_and_onset": "across c", "lowest_plasmon_eV": 14.72, "interband_onset_eV": null, "reflectance_percent": {"450 nm": 48, "550 nm": 51, "633 nm": 57, "650 nm": 57}, "permittivity_at_633_nm": {"ε1": -4.7, "ε2": 16}, "dip_in_reflectance": {"wavelength_nm": 470, "reflectance_percent": 47}, "interband_ε2": {"0.5 eV": 64, "0.75 eV": 43, "1 eV": 24, "1.25 eV": 22, "1.5 eV": 18, "2 eV": 15, "3 eV": 14, "5 eV": 8.4}, "plasmonic_quality_−ε1/ε2_at_633_nm": 0.3, "colour_CIELAB": {"L*": 77, "a*": 3, "b*": 5, "C*": 5}, "sunlight_absorbed_by_an_opaque_piece_percent": 37, "daylight_through_a_10_nm_film_percent": 31, "width_of_hyperbolic_range_eV": 0.0, "absorption_of_a_small_sphere_in_water_um2_per_um3": {"400 to 700 nm": 18, "700 to 1350 nm": 6.0}, "mean_interband_ε2_from_800_to_2500_nm": 32}, "structure": {"origin_choice": 2, "cell": {"a": 3.764, "c": 6.788}, "sites": [["Mg", "2c", 0.25, 0.25, 0.3411], ["Fe", "2a", 0.75, 0.25, 0], ["Ga", "2c", 0.25, 0.25, 0.7536]], "relaxed_in": "r²SCAN", "starting_structure": "a calculated one from the Alexandria database"}, "ground_state": {"method": "r²SCAN", "program": "dft", "energy_above_hull_meV_per_atom": 95, "magnetic_order": "ferromagnetic"}, "notes_on_the_results": {"notes": ["The free electrons' plasma energy is 5.52 eV (5.7 across c and 5.1 along c). The plasmon is given for light polarised across c, where the crystal conducts best. With the transitions between bands, the lowest plasmon lies at 14.72 eV, where that polarisation's ε₁ rises through zero and ε₂, with the free electrons' part, is 0.46.", "For light polarised across c, the ε₂ of the transitions between bands is already over 1 at 0.3 eV, the lowest energy that is looked at, so no onset is given. A clear window, in which it stays under 1 just above the plasmon, is looked for only where the plasmon lies under 5 eV.", "The absorption of a small sphere of it in water has no strong, clear peak between 0.5 and 5 eV, but rises to 64 μm² per μm³ by 5 eV. The sphere's plasmon needs ε₁ near −3.5 and a small ε₂.", "From 2.37 eV to 3.15 eV, ε₁ is negative for one polarisation and positive for another, and that is the widest of several such stretches. But to count as hyperbolic it has to be larger in size than ε₂ in both, and no such range is 0.05 eV wide. Within that stretch it comes nearest at 2.52 eV, where ε is −2.9 + 14i across c and 2.1 + 9.7i along c."]}, "run_times": {"this_property": ["r²SCAN single point with independent-particle optics (6 atoms, 1,024 k-points, 84 bands, k·p interpolation between the k-points, spin-polarised): 89 s on 4 vCPUs (AMD EPYC)."]}}